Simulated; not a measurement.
{"formula": "La3YO6", "space_group": "Ia-3", "property": "point defect", "of": {"defect": "N on O's site"}, "method": {"name": "HSE06 supercell at one k-point, with the atoms relaxed from where r²SCAN left them after a search in PBEsol, and corrected for its size, with r²SCAN's changes of energy in a larger supercell of 160 atoms", "program": "VASP 6.6.1, with our DFT code for the band gap and the permittivities, and pydefect 0.10.1 for the correction", "known_error": "Only two deep acceptors' levels were checked, which were 0.06 and 0.13 eV deeper than measured; those tests had no larger supercell and no relaxation in the hybrid."}, "notes": ["The remaining notes are on the crystal's structure and ground state.", "The gap in r²SCAN is typically 20 to 30% too narrow, by our tests."], "caution": "Some of these results are doubtful; see the notes after them.", "values": {"host_band_gap_eV": 4.53, "stable_charges": [3, 2, 0, -1], "further_charges_may_be_stable": true, "transition_levels": [{"charges": "+3/+2", "above_valence_band_eV": 1.12, "below_conduction_band_eV": 3.41}, {"charges": "+2/0", "above_valence_band_eV": 1.67, "below_conduction_band_eV": 2.87}, {"charges": "0/-1", "above_valence_band_eV": 2.21, "below_conduction_band_eV": 2.32}], "capture_of_a_carrier": {"charge_before": 0, "captures": "electron", "zero_phonon_line_eV": 2.32, "relaxation_energy_eV": 0.97, "mean_phonon_energy_meV": 47, "huang_rhys_factor": 20.9, "classical_barrier_to_nonradiative_capture_eV": 0.47, "emission_peak_if_radiative_eV": 1.35, "emission_width_at_300_K_eV": 0.59}}, "structure": {"cell": {"a": 11.192}, "sites": [["La", "24d", 0.2815, 0, 0.25], ["Y", "8a", 0, 0, 0], ["O", "48e", 0.0954, 0.1343, 0.6266]], "relaxed_in": "r²SCAN", "starting_structure": "an ordered model of a disordered alloy, made by putting other elements into a structure from the Materials Project or the Crystallography Open Database and relaxing it with the learned potential PET-OMat"}, "ground_state": {"method": "r²SCAN", "program": "our DFT code", "energy_above_hull_meV_per_atom": 23, "magnetic_order": "none"}, "notes_on_the_results": {"notes": ["Charges from +3 to −1 were calculated, in a supercell of 80 atoms whose images lie 11.2 Å apart. There, at one mean-value k-point, away from Γ, VASP relaxed 41 defect structures with PBEsol, and then, with r²SCAN, the best at each charge that the defect held. A relaxation stops, often at its first step in the second functional, once it is predicted to gain under 4 meV more in the first or 8 meV in the second, and that gain is counted. One that runs out of steps may have up to 50 meV left. The size correction (after Kumagai and Oba) uses a static permittivity of 16.4.", "VASP then relaxed the perfect cell and five of the defect's structures in HSE06, on the same lattice. The perfect cell's atoms moved by up to 0.01 Å, which gained 0.02 eV, and the defect's structures were given the same moves beforehand. The valence-band top is the perfect cell's highest level, moved by r²SCAN's step from its k-point to the true top. The gap of 4.53 eV is HSE06's by our DFT code on r²SCAN's structure, plus the 0.01 eV by which relaxing widened it at the cell's k-point.", "With r²SCAN, VASP also relaxed the states that are stable or nearly so in a larger supercell, of 160 atoms whose images lie 15.8 Å apart, and corrected them likewise. That changed their energies by +0.02 eV at +3, −0.02 eV at +2, 0.00 eV at +1, −0.01 eV at 0 and +0.01 eV at −1. HSE06 wasn't run in that cell, and its energies at those charges are given the same changes.", "As the Fermi level rises through the gap, the defect's charge goes from +3 to +2, then 0, then −1. (+3/+2) lies 1.12 eV above the valence-band top and 3.41 eV below the conduction-band bottom. (+2/0) lies 1.67 eV above the valence-band top and 2.87 eV below the conduction-band bottom. It takes more than one electron at once (negative U), and there the charge +1 lies 0.36 eV higher. (0/−1) lies 2.21 eV above the valence-band top and 2.32 eV below the conduction-band bottom.", "Counting from the valence-band top, the study from r²SCAN's energies, in HSE06's gap of 4.52 eV on r²SCAN's structure, has (+3/+2) at 0.98 eV; (+2/0) at 1.50 eV; (0/−1) at 2.18 eV.", "At a charge of −1, it has 1 Y at 2.28 Å and 3 La at 2.36 to 2.39 Å, where O had 1 Y at 2.32 Å and 3 La at 2.42 to 2.45 Å. At a charge of 0, with one unpaired electron and 79% of the atoms' spin on one N, it has 1 Y at 2.41 Å and 3 La at 2.43 to 2.49 Å, where O had 1 Y at 2.32 Å and 3 La at 2.42 to 2.45 Å. At a charge of +2, with one unpaired electron and 90% of the atoms' spin on one N and one O, it has 1 O at 1.37 Å, 1 Y at 2.37 Å and 1 La at 2.54 Å, where O had 1 Y at 2.32 Å and 3 La at 2.42 to 2.45 Å (of which 2 La are now 2.74 Å away), and lies 0.5 Å off the site, and one O atom has moved 1.1 Å towards the defect's site. At a charge of +3, it has 2 O at 1.45 to 1.51 Å, 1 Y at 2.27 Å and 1 La at 2.60 Å, where O had 1 Y at 2.32 Å and 3 La at 2.42 to 2.45 Å (of which 2 La are now 3.52 to 4.40 Å away), and lies 2.0 Å off the site.", "The defect's own relaxation in HSE06 gained 0.04 eV at +3, 0.03 eV at +2, 0.01 eV at +1, 0.02 eV at 0 and 0.01 eV at −1.", "At a charge of 0 the defect can capture an electron from the conduction-band bottom, which frees 2.32 eV. The atoms then move, by 2.8 amu^½ Å in mass-weighted distance, and give 0.97 eV to phonons, so the emission peaks at 1.35 eV. Of that relaxation, 0.34 eV is the correction for the cell's size, mostly for the ions' polarisation beyond it. The motion and its forces are only those within the cell. By the forces that set off that motion, the phonons' mean energy is 47 meV, and so the Huang–Rhys factor is 21. That makes the band 0.50 eV wide at half its height in the cold, and 0.59 eV at 300 K. The two states' parabolas cross 0.47 eV up, which is the classical barrier to capture without light. Any error in HSE06's gap passes into these energies. Stiff modes rule the phonons' mean energy, so the Huang–Rhys factor is a lower bound. In our one test, HSE06 put the emission of C in GaN 0.6 eV too low.", "Much of the conduction-band bottom lies on La, whose 4f levels r²SCAN misplaces, so the defect's levels are less sure than usual.", "No charge more positive than +3 was calculated, though it may reach one, so a level may be missing. At a charge of +3 it has moved so far that it is really an interstitial beside a vacancy. Only the nearest neighbours are listed, so longer bonds may be left out.", "HSE06 often makes so wide a gap too narrow, by a few tenths of an eV or, in the widest, by over 2 eV, so levels may lie further from one edge or both than is given, and one just inside the true gap may be missed.", "The remaining notes are on the crystal's structure and ground state.", "Another structure of this formula, one built by analogy in space group R-3, lies 20 meV per atom below the crystal."]}, "run_times": {"this_property": ["Our DFT code, r²SCAN single point (40 atoms, 3×3×3 k-mesh): 16 s on 4 vCPUs (AMD EPYC).", "Our DFT code, HSE06 single point with band energies (40 atoms, 2×2×2 k-mesh, bands at 1 k-point): 2.9 min on 16 vCPUs (AMD EPYC).", "Our DFT code, r²SCAN single point with band energies (40 atoms, 3×3×3 k-mesh, bands at 4 k-points): 8 s on 16 vCPUs (AMD EPYC).", "Our DFT code, r²SCAN DFPT Γ-point phonons, permittivity and Born charges with their ground state (40 atoms, 3×3×3 k-mesh, further k-points of its own for the field's response): 2.1 min on 16 vCPUs (AMD EPYC).", "pydefect, finite-size charge corrections, 52 runs: 2 to 5 s each on 4 vCPUs, summing to 2.2 min.", "Its runs, timed or not, include those on the perfect crystal, and the semilocal search for the defect's structures."]}}